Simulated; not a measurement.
{"formula": "CsAuBr4", "space_group": "C2/c", "property": "Bader charges", "method": {"name": "r²SCAN+rVV10, with Bader's analysis of the density", "program": "our DFT code", "known_error": "In our tests on over 100 crystals, our DFT code's and VASP's mean charges of an element differed by 0.01 e in the median, and by about 0.3 e at most, in perchlorates, where our DFT code's match a calculation with all the electrons."}, "notes": ["A Bader charge is not an oxidation state: in a salt it's usually smaller, and in an alloy it also counts how the atoms share the space.", "Our own script averages the atoms' charges, and gives any maximum of the density on a bond between two like atoms of a non-metal or metalloid to those atoms.", "The values leave out spin–orbit coupling.", "The remaining notes are on the crystal's structure and ground state.", "In our tests on compounds of Rh, Ir, Pd, Pt or Au with oxygen or a halogen, the gap in r²SCAN+rVV10 was typically 30 to 50% narrower than HSE06's, which may itself be too wide."], "structure": {"cell": {"a": 13.083, "b": 6.317, "c": 10.392, "beta": 101.01}, "sites": [["Cs", "4e", 0, 0.2354, 0.25], ["Au", "4c", 0.25, 0.25, 0], ["Br", "8f", 0.0617, 0.262, 0.9243], ["Br", "8f", 0.2283, 0.044, 0.6478]], "relaxed_in": "r²SCAN+rVV10", "starting_structure": "a calculated one, made by putting other elements into a structure from the Materials Project or the Crystallography Open Database and relaxing it with the learned potential PET-OMat"}, "values": {"mean_charges_e": {"Cs": 0.85, "Au": 0.53, "Br": -0.34}, "mean_basin_volumes_Å3": {"Cs": 37.3, "Au": 24.0, "Br": 37.0}}, "ground_state": {"method": "r²SCAN+rVV10", "program": "our DFT code", "energy_above_hull_meV_per_atom": 0, "magnetic_order": "none"}, "run_times": {"this_property": ["Our DFT code, r²SCAN+rVV10 single point with Bader charges (12 atoms, 100 k-points): 7 s on 16 vCPUs (AMD EPYC)."]}}